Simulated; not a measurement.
{"formula": "Sb4Te3", "space_group": "R-3m", "property": "dilute substitutional solute", "of": {"solute": "Sn"}, "method": {"name": "r²SCAN+rVV10 supercell, relaxed in a fixed cell and corrected for its strain", "program": "dft", "known_error": "In pure non-magnetic metals, plain r²SCAN missed 22 measured heats of solution by 0.13 eV on average and up to 0.5, 32 changes of volume by 0.6 Å³ and up to 3.8, with transition metals' the worst, and 18 bindings with a vacancy by 0.07 eV and up to 0.2, and all three heats at saturation were 0.3 to 0.7 eV too high; no compound was checked."}, "notes": ["One atom of Sn took the place of one of Sb or Te in a supercell of 98 atoms that repeats every 11.4 Å, and the atoms were relaxed in the fixed cell. Each of seven unlike sites was calculated.", "An element's sites are numbered in the order in which the structure lists them.", "The values leave out spin–orbit coupling."], "caution": "Some of these results are doubtful; see the notes after them.", "values": {"replaces": "Sb", "site": ["Sb", "6c", 0, 0, 0.4626], "heat_of_solution_from_its_element_eV": -0.52, "chemical_potential_of_the_replaced_atom_for_that_heat_from_its_element_eV": 0.0, "heat_of_solution_at_saturation_eV": -0.12, "change_of_volume_Å3_per_solute_atom": -6.4}, "structure": {"cell": {"a": 4.302, "c": 84.315}, "sites": [["Sb", "6c", 0, 0, 0.0319], ["Sb", "6c", 0, 0, 0.2507], ["Sb", "6c", 0, 0, 0.3195], ["Sb", "6c", 0, 0, 0.4626], ["Te", "6c", 0, 0, 0.1058], ["Te", "6c", 0, 0, 0.1841], ["Te", "6c", 0, 0, 0.3958]], "relaxed_in": "r²SCAN+rVV10", "starting_structure": "a measured one from the Crystallography Open Database"}, "ground_state": {"method": "r²SCAN+rVV10", "program": "dft", "energy_above_hull_meV_per_atom": 2, "magnetic_order": "none"}, "notes_on_the_results": {"notes": ["Its heat of solution on Sb4 is −0.52 eV, counted from grey Sn (space group Fd-3m), so dissolving it gives off heat. That is for the growth of the host that favours the solute most, with a chemical potential, counted from the element at 0 K, of 0.00 eV for Sb, in equilibrium with elemental Sb. The heat would be −0.51 eV on Sb2, 0.04 eV on Sb3, 0.06 eV on Sb1, 0.20 eV on Te3, 0.33 eV on Te2 and 0.55 eV on Te1, in the growth that favours each. At saturation the heat on Sb4 is −0.12 eV, with chemical potentials, counted from the elements at 0 K, of −0.40 eV for Sn and 0.00 eV for Sb, in equilibrium with elemental Sb, solid Sb₈Te₉ and solid SnSb₆Te₁₀ (structure by analogy). That heat depends on how stable solid SnSb₆Te₁₀ really is, for which only a predicted structure was used. With little or no cost even then, it may dissolve far beyond the dilute limit, or form a compound that isn't listed. r²SCAN+rVV10 puts grey tin about 0.1 eV too low beside the metal, which raises a heat that is counted from it.", "With the Sn on Sb4, relaxing moves the nearest atoms: 6 Te by 0.05 Å outwards on average. The Sn ends 0.03 Å off the site, and as nearest neighbours has 6 Te at 3.05 to 3.22 Å. By the cell's stress and the host's bulk modulus, each atom of Sn would shrink the crystal by 6.4 Å³, or 20% of a mean atom's volume. This state has no moments, and no run started with one on the solute.", "On Sb2 the Sn would change the volume by −6.2 Å³, and has 6 Te at 3.05 to 3.19 Å. On Sb3 it would change the volume by −7.8 Å³, and has 6 Sb at 2.92 to 3.36 Å. On Sb1 it would change the volume by −7.8 Å³, and has 3 Sb at 2.94 Å and 3 Te at 3.43 Å. On Te3 it would change the volume by −9.7 Å³, and has 6 Sb at 2.94 to 3.33 Å.", "No site between the atoms was calculated. Each cell was relaxed again after the Sn had been pushed 0.3 Å off its place, so that no symmetry could hold it. That gained no more than 0.02 eV. A lower form may still have been missed. Zero-point motion and the entropy of vibrations are left out.", "Only the neutral solute was calculated. The host's bands only touch or overlap slightly, so the real crystal may have a gap, and a charged solute may then cost less.", "The remaining notes are on the crystal's structure and ground state.", "The ground state's bands, in r²SCAN+rVV10, touch or overlap only slightly, and that functional can close a real gap."]}, "run_times": {"this_property": ["Choice of a supercell: 2 s on 16 vCPUs (AMD EPYC).", "r²SCAN+rVV10 single point (14 atoms, 168 k-points): 2.4 min on 4 vCPUs (Intel Xeon 6975P-C).", "r²SCAN+rVV10 single point, 16 runs: from 25 s (14 atoms, 168 k-points) to 7.1 min (98 atoms, 24 k-points) on 16 vCPUs (AMD EPYC), summing to 57 min.", "r²SCAN+rVV10 relaxation in a fixed cell, 21 runs (98 atoms, 4 k-points): from 77 s (6 steps) to 2.7 min (7 steps) on 16 vCPUs (AMD EPYC), summing to 42 min.", "Together these used 27 vCPU-hours.", "Its runs, timed or not, include those on the perfect crystal, but not any shared ones behind its elements' energies and its competing phases."]}}